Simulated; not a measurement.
{"formula": "AlPS4", "space_group": "P-42c", "property": "doping limits", "method": {"name": "r²SCAN+rVV10 supercells of the charged native defects, at one k-point, corrected for their size, and set against HSE06's band edges", "program": "VASP 6.6.1, with our DFT code for the band edges and the permittivity, and pydefect 0.10.1 for the correction", "known_error": "Where two crystals' limits differed by 0.75 eV or more, the one with the lower value had reached the higher measured carrier density in 26 of 26 p-type pairs, mostly against three oxides, and 36 of 47 n-type ones, and in wide gaps the limits can be too hopeful by 0.7 eV or more."}, "notes": ["The limits are from vacancies of Al, P and S; the vacancy of a whole PS₄ ion; interstitial Al, P and S; the antisites S on Al, S on P, Al on S, P on Al, Al on P and P on S. Net charges are in brackets, with any spin. With its electrons paired, each is taken at its usual charges, or, if it has none, at growing charges of both signs, up to one that is too great for it, and beyond 4 only as far as its ions' full charges lead. Unpaired electrons are tried where one of those states has a level for them. A listed state needn't be the defect's stable one anywhere in the gap, and at a high charge may include carriers that the host traps beside it. No molecular ion was calculated as an interstitial. The supercell has 48 atoms, and its images lie 11.4 Å apart. There, at one mean-value k-point, away from Γ, VASP relaxed 39 defect structures with PBEsol, and then, with r²SCAN+rVV10, each defect's best at each charge that it held. A relaxation stops, often at its first step in the second functional, once it is predicted to gain under 4 meV more in the first or 8 meV in the second, and that gain is counted. One that runs out of steps may have up to 50 meV left. The size correction (after Kumagai and Oba) uses a static permittivity of 4.8 to 5.8 by axis.", "A limit is the Fermi level at which the first of these native defects costs nothing, and says nothing of whether a dopant dissolves or is shallow.", "The remaining notes are on the crystal's structure and ground state.", "The gap in r²SCAN+rVV10 is typically 20 to 30% too narrow, by our tests."], "caution": "Some of these results are doubtful; see the notes after them.", "values": {"host_band_gap_eV": 3.73, "p_type_limit_above_valence_band_eV": -0.14, "n_type_limit_below_conduction_band_eV": null, "growth_for_these_limits": "the best for each doping"}, "structure": {"cell": {"a": 5.678, "c": 8.967}, "sites": [["Al", "2a", 0, 0, 0.25], ["P", "2b", 0.5, 0, 0.25], ["S", "8n", 0.2042, 0.2764, 0.6235]], "relaxed_in": "r²SCAN+rVV10", "starting_structure": "a calculated one from the Materials Project"}, "ground_state": {"method": "r²SCAN+rVV10", "program": "our DFT code", "energy_above_hull_meV_per_atom": 0, "magnetic_order": "none"}, "notes_on_the_results": {"notes": ["Aligned by the mean electrostatic potential, HSE06's valence-band top lies 0.45 eV below r²SCAN+rVV10's, and its conduction-band bottom 0.34 eV above r²SCAN+rVV10's, whose gap is 2.94 eV with the supercell's settings. The chemical potentials are bounded by the crystal's competing phases, calculated in our DFT code with r²SCAN+rVV10 at 0 K. Any lower form of its own formula is ignored.", "p-type limit: −0.14 eV, counted from the valence-band top into the gap, and so inside the band. Only with the Fermi level there would P on Al (2+) cost nothing. In a gap this wide, the error in that edge leaves it open whether p-type doping is hindered. This is in the growth that favours p-type doping most, with chemical potentials, counted from the elements at 0 K, of −3.15 eV for Al, −0.97 eV for P and 0.00 eV for S, in equilibrium with elemental S and solid Al₂S₃ from the Materials Project.", "In that growth, with the Fermi level at the valence-band top, the formation energies, in the order in which the donors would pin it, are 0.29 eV for P on Al (2+), 1.40 eV for interstitial Al (3+), 1.18 eV for the S vacancy (2+), 2.18 eV for Al on S (3+), 0.81 eV for P on Al (+, spin 1/2), 3.76 eV for Al on S (4+, spin 1/2), 1.11 eV for the S vacancy (+, spin 1/2), 1.20 eV for S on P (+), 2.50 eV for interstitial Al (2+, spin 1/2), 1.26 eV for S on Al (+) and 2.80 eV for Al on S (2+, spin 1/2). Where a defect costs more at a greater charge, by these energies it never takes that charge with the Fermi level in the gap. For the PS₄ vacancy (3+), interstitial P (5+) and Al on S (+) there is only a rough estimate from PBEsol, by which each would pin the Fermi level later. P on Al (2+) has 4 S at 2.08 Å, where Al had 4 S at 2.26 Å.", "n-type limit: not settled, since the whole cell rearranged around the Al vacancy (3−) and the P vacancy (5−), which might pin first. The structures that did settle put it at 0.62 eV or more, counted from the conduction-band bottom into the gap. With the Fermi level at that value, Al on P (2−) costs nothing. This is with chemical potentials, counted from the elements at 0 K, of −3.18 eV for Al, −0.50 eV for P and −0.11 eV for S, in equilibrium with solid Al₂P₄S₁₃ (structure by analogy) and solid Al₄(P₂S₆)₃ from the Materials Project. The limit depends on how stable solid Al₂P₄S₁₃ really is, for which only a predicted structure was used.", "In that growth, with the Fermi level at the conduction-band bottom, the formation energies, in the order in which the acceptors would pin it, are −1.24 eV for Al on P (2−), −0.89 eV for interstitial S (2−), −0.32 eV for the S vacancy (2−), 0.33 eV for interstitial S (−, spin 1/2), 0.55 eV for Al on P (−, spin 1/2), 0.74 eV for P on S (−), 0.98 eV for the S vacancy (−, spin 1/2) and 4.20 eV for Al on S (−). For Al on S (3−) and Al on S (2−) there is only a rough estimate from PBEsol, by which each would pin the Fermi level later. Al on P (2−) has 4 S at 2.26 Å, where P had 4 S at 2.06 Å.", "HSE06 often falls short in a gap this wide. DD-RSH-CAM, a hybrid whose exact exchange follows the crystal's screening in r²SCAN, puts the band edges 4.7 eV apart, by our DFT code and without spin–orbit coupling. With its edges in place of HSE06's, the same defects would give a p-type limit of 0.40 eV. In our tests on four oxides and nitrides, published n-type limits lay within about 0.2 eV of DD-RSH-CAM's, and three p-type ones between the two hybrids'.", "The S vacancy (3+), S on Al (3+), S on Al (2+), S on P (2+) and Al on S (5+) are left out, since each doesn't hold that charge here, and takes electrons from the valence band or from distant atoms. Whether a defect holds a charge was tested only in PBEsol or r²SCAN, so a state that is left out might be held with the Fermi level between r²SCAN's band edge and HSE06's. The p-type limit lies beyond r²SCAN's own band edge, so such a state could pin the Fermi level sooner. A hole or an electron in a wide orbital that is made of a band's own states is taken to move with that band's edge from r²SCAN to HSE06. The formation energies above include that change, which is 0.45 eV for Al on S (4+, spin 1/2)."]}, "run_times": {"this_property": ["Our DFT code, r²SCAN single point, 2 runs (12 atoms): 7 s (36 k-points) and 13 s (150 k-points) on 4 vCPUs (AMD EPYC).", "Our DFT code, r²SCAN single point with band energies, 4 runs (12 atoms): from 8 s (64 k-points, bands at 4 k-points) to 15 s (36 k-points, bands at 44 k-points) on 4 vCPUs (AMD EPYC), summing to 43 s.", "Our DFT code, HSE06 single point with band energies (12 atoms, 32 k-points, bands at 2 k-points): 41 s on 16 vCPUs (AMD EPYC).", "Our DFT code, r²SCAN DFPT Γ-point phonons, permittivity and Born charges with their ground state (12 atoms, 36 k-points, further k-points of its own for the field's response): 16 s on 16 vCPUs (AMD EPYC).", "pydefect, finite-size charge corrections, 58 runs: 2 to 4 s each on 4 vCPUs, summing to 2.7 min.", "Our DFT code, r²SCAN DFPT permittivity and Born charges with their ground state (12 atoms, 36 k-points, further k-points of its own for the field's response): 9 s on 16 vCPUs (Intel Xeon).", "Our DFT code, RPA@r²SCAN dielectric matrix at one q-point with its ground state (12 atoms, 2 k-points, 1,206 empty bands, 150 eV screening cutoff): 31 s on 16 vCPUs (AMD EPYC).", "Our DFT code, DD-RSH-CAM single point (12 atoms, 32 k-points): 26 s on 16 vCPUs (AMD EPYC).", "Our DFT code, DD-RSH-CAM's screened stand-in single point with band energies (12 atoms, 32 k-points, bands at 2 k-points): 49 s on 16 vCPUs (AMD EPYC).", "Its runs, timed or not, include those on the perfect crystal, and any on an element, but not those behind its hull of competing phases."]}}